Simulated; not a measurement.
{"formula": "La2Zn5Ga3", "space_group": "Ibam", "property": "Bader charges", "method": {"name": "r²SCAN, with Bader's analysis of the density", "program": "our DFT code", "known_error": "In our tests on over 100 crystals, our DFT code's and VASP's mean charges of an element differed by 0.01 e in the median, and by about 0.3 e at most, in perchlorates, where our DFT code's match a calculation with all the electrons."}, "notes": ["Sites are numbered by element in the order of the structure's list, and are given only where an element's atoms differ by 0.05 e or more.", "A Bader charge is not an oxidation state: in a salt it's usually smaller, and in an alloy it also counts how the atoms share the space.", "Our own script averages the atoms' charges, and gives any maximum of the density on a bond between two like atoms of a non-metal or metalloid to those atoms.", "Electrons between the atoms, as in an electride, count as an atom's unless the density has a maximum there."], "structure": {"cell": {"a": 10.517, "b": 12.163, "c": 6.074}, "sites": [["La", "8j", 0.2474, 0.3759, 0], ["Zn", "4a", 0, 0, 0.25], ["Zn", "8g", 0, 0.2459, 0.25], ["Zn", "8j", 0.128, 0.6272, 0], ["Ga", "4b", 0.5, 0, 0.25], ["Ga", "8j", 0.1357, 0.1255, 0]], "relaxed_in": "r²SCAN", "starting_structure": "a calculated one from the Alexandria database"}, "values": {"mean_charges_e": {"La": 1.48, "Zn": -0.28, "Ga": -0.52}, "charges_of_unlike_sites_e": {"Zn1": -0.18, "Zn2": -0.22, "Zn3": -0.39, "Ga1": -0.4, "Ga2": -0.58}, "mean_basin_volumes_Å3": {"La": 22.9, "Zn": 17.6, "Ga": 20.2}}, "ground_state": {"method": "r²SCAN", "program": "our DFT code", "energy_above_hull_meV_per_atom": 0, "magnetic_order": "none"}, "run_times": {"this_property": ["Our DFT code, r²SCAN single point with Bader charges (20 atoms, 256 k-points): 33 s on 16 vCPUs (AMD EPYC)."]}}